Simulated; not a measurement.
{"formula": "Ca2CoGe2", "space_group": "C2/m", "property": "Bader charges", "method": {"name": "r²SCAN, with Bader's analysis of the density", "program": "our DFT code", "known_error": "In our tests on over 100 crystals, our DFT code's and VASP's mean charges of an element differed by 0.01 e in the median, and by about 0.3 e at most, in perchlorates, where our DFT code's match a calculation with all the electrons."}, "notes": ["Sites are numbered by element in the order of the structure's list, and are given only where an element's atoms differ by 0.05 e or more.", "A Bader charge is not an oxidation state: in a salt it's usually smaller, and in an alloy it also counts how the atoms share the space.", "Our own script averages the atoms' charges, and gives any maximum of the density on a bond between two like atoms of a non-metal or metalloid to those atoms.", "Electrons between the atoms, as in an electride, count as an atom's unless the density has a maximum there.", "The remaining notes are on the crystal's structure and ground state.", "r²SCAN puts the magnetic metals Cr, Fe and Co too low in energy beside many of their compounds, so one that has been made can seem unstable, most of all where that element is among its competing phases.", "r²SCAN can give a metal moments that are too large, or that the real one lacks, and can choose the wrong order."], "caution": "The crystal's structure or ground state is in some doubt; see the notes after the results.", "structure": {"cell": {"a": 10.848, "b": 4.296, "c": 10.367, "beta": 119.99}, "sites": [["Ca", "4i", 0.002, 0, 0.1713], ["Ca", "4i", 0.1844, 0, 0.6046], ["Co", "4i", 0.2779, 0, 0.1265], ["Ge", "4i", 0.3443, 0, 0.9364], ["Ge", "4i", 0.4966, 0, 0.6268]], "relaxed_in": "r²SCAN", "starting_structure": "a calculated one from the Open Quantum Materials Database"}, "values": {"mean_charges_e": {"Ca": 1.34, "Co": -0.31, "Ge": -1.19}, "charges_of_unlike_sites_e": {"Ge1": -0.88, "Ge2": -1.5}, "mean_basin_volumes_Å3": {"Ca": 14.4, "Co": 17.7, "Ge": 29.1}}, "ground_state": {"method": "r²SCAN", "program": "our DFT code", "energy_above_hull_meV_per_atom": 77, "magnetic_order": "antiferromagnetic"}, "notes_on_the_results": {"notes": ["The remaining notes are on the crystal's structure and ground state.", "In its magnetic order, a distortion shifts atoms by up to 0.04 Å, which is averaged out in the structure that is given."]}, "run_times": {"this_property": ["Our DFT code, r²SCAN single point with Bader charges (20 atoms, 240 k-points, spin-polarised): 4.4 min on 16 vCPUs (AMD EPYC)."]}}